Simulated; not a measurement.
{"material": "amorphous Si₅₂La₂₅Mg₂₃ oxide", "nominal_atomic_percent": {"La": 9.45, "Mg": 8.7, "O": 62.19, "Si": 19.66}, "how_its_cells_were_made": "The learned potential PET-MAD-S 1.6 cooled 6 melts of about 102 atoms (starting temperature 3800 to 4400 K) at 83 to 97 K/ps, with its pressure corrected to DFT's, to 45% of their starting temperature, and then to 300 K in a few ps. VASP, in r²SCAN+rVV10 without spin, then relaxed each glass's atoms and volume at 0 K. Springs kept the hot anions from pairing. So fast a quench leaves more disorder than a real glass has, and the composition may really crystallise or unmix.", "cell": "Number 1 of 6. One cell's values scatter about the glass's.", "atoms_in_the_cell": {"La": 10, "Mg": 9, "O": 64, "Si": 20}, "structure": {"method": "A learned potential's quench, last relaxed in r²SCAN+rVV10 by our DFT code.", "cubic_cell_side_angstrom": 11.052, "positions_angstrom": {"La": [[1.5, 4.15, 5.11], [2.78, 7.68, 5.62], [6.87, 6.93, 6.97], [0.73, 3.69, 10.71], [0.53, 8.58, 9.55], [9.88, 6.46, 1.73], [5.74, 11.0, 6.92], [2.54, 6.15, 1.99], [3.27, 0.54, 10.29], [9.53, 10.85, 2.02]], "Mg": [[6.53, 4.13, 8.64], [0.57, 1.65, 7.83], [7.45, 8.32, 3.92], [7.68, 9.8, 9.63], [3.68, 5.77, 9.64], [4.46, 9.83, 2.76], [9.32, 4.13, 7.36], [10.54, 3.11, 2.8], [6.26, 0.98, 1.04]], "O": [[7.44, 0.55, 8.92], [7.3, 9.3, 6.02], [7.66, 4.87, 1.04], [8.78, 6.9, 3.9], [7.9, 2.88, 7.78], [9.91, 9.32, 6.4], [4.29, 1.36, 8.13], [4.87, 6.95, 8.51], [5.45, 4.86, 10.98], [10.96, 4.4, 8.48], [4.51, 3.95, 8.81], [10.69, 1.35, 0.46], [9.74, 10.21, 10.31], [0.75, 5.51, 0.87], [3.0, 4.27, 10.86], [9.91, 1.57, 9.02], [3.62, 3.36, 6.42], [9.74, 7.04, 10.53], [3.95, 7.1, 0.22], [5.78, 9.54, 8.9], [1.75, 6.3, 9.13], [10.39, 6.87, 8.12], [8.59, 8.59, 1.73], [8.07, 5.54, 8.76], [6.05, 4.48, 6.7], [2.6, 5.85, 4.31], [6.74, 7.31, 0.42], [0.35, 0.37, 6.18], [7.81, 2.04, 1.61], [2.44, 1.7, 1.05], [4.34, 8.92, 6.93], [3.3, 8.97, 9.47], [10.17, 4.65, 3.96], [8.18, 8.13, 8.66], [6.99, 10.17, 0.45], [4.02, 9.86, 0.75], [2.1, 2.65, 8.52], [4.05, 3.57, 1.94], [0.62, 7.49, 2.82], [7.97, 2.94, 10.26], [6.12, 8.82, 2.58], [10.25, 1.54, 3.92], [5.52, 2.09, 5.2], [7.47, 4.71, 3.94], [6.06, 6.88, 4.74], [5.0, 2.16, 10.99], [4.9, 4.48, 4.38], [5.62, 5.89, 2.35], [4.48, 10.78, 4.84], [1.34, 9.09, 7.29], [8.75, 9.9, 4.03], [1.46, 3.47, 2.73], [1.26, 5.88, 6.6], [5.24, 0.74, 2.65], [10.55, 2.69, 6.36], [8.76, 5.49, 6.13], [3.21, 1.92, 3.8], [0.95, 0.22, 9.4], [1.0, 9.2, 4.79], [8.79, 0.59, 5.99], [1.75, 8.49, 0.41], [2.88, 8.68, 3.2], [9.81, 3.75, 1.13], [0.58, 10.18, 2.39]], "Si": [[8.29, 3.33, 0.79], [8.26, 1.91, 8.98], [1.24, 8.95, 3.13], [10.59, 0.52, 10.16], [7.05, 8.75, 1.26], [6.05, 5.51, 3.88], [8.68, 10.03, 5.61], [6.34, 5.82, 0.9], [8.85, 5.42, 4.54], [9.02, 6.83, 9.12], [2.78, 2.58, 2.35], [4.39, 3.61, 0.32], [4.59, 8.54, 8.49], [0.41, 9.75, 6.19], [10.17, 1.37, 5.5], [4.65, 1.15, 4.09], [3.63, 2.85, 8.03], [0.62, 5.81, 8.08], [5.13, 3.63, 5.72], [3.32, 8.56, 0.07]]}}, "density": {"method": "The volume that VASP's r²SCAN+rVV10 gave after the learned potential's quench.", "known_error": "It was 4% from the measured density (root mean square) in 45 oxide glasses and dense films.", "g_per_cm3": 3.93}, "thermal_conductivity": {"method": "Calculated by the harmonic theory of Allen and Feldman, in r²SCAN+rVV10 without spin, by our plane-wave PAW DFT code. That relaxed the cell's atoms again at its volume, to 0.003 eV/Å, and found its force constants by perturbation theory, at 500 eV and Γ. They were interpolated to 4×4×4 wavevectors, with the long-ranged forces of the Born charges. A mode's diffusivity sums its couplings to the others by the heat flux, and we gave that sum's delta function a Gaussian's standard deviation of 1.2 meV, which is four spacings of the lower half of the modes. The modes have Bose–Einstein statistics, and the structure is frozen at every temperature. Anharmonicity, the long free paths of sound waves, any electrons' heat and a film's interfaces are left out.", "known_error": "It usually reads low, and it failed its check on films. For about 55 bulk oxide glasses at room temperature, it gave a median 0.8 of the measured value, and 0.65 to 1.1 for eight in ten. About a quarter of those were measured as diffusivities, which we multiplied by our own heat capacities. For 19 oxide and nitride films the median was 0.8 too, but that range was 0.5 to 1.6, and it predicted the changes between one laboratory's films no better than assuming none. In–Zn and In–Ga–Zn oxides read 0.45 to 0.75, and no oxide of Hf or Zr could be checked. Other temperatures are nearly unchecked, and the cold values can be much lower still, as Si₃N₄'s was at 100 K.", "at_300_k_w_per_m_k": 0.74, "along_x_y_and_z_at_300_k_w_per_m_k": [0.686, 0.79, 0.743], "by_temperature_w_per_m_k": {"100 K": 0.378, "150 K": 0.521, "200 K": 0.62, "250 K": 0.689, "300 K": 0.74, "400 K": 0.807, "500 K": 0.848, "600 K": 0.875}}, "dielectric_response": {"method": "Perturbation theory in r²SCAN+rVV10 by our DFT code, on a shifted 2×2×2 mesh, with the ions' part from the harmonic modes at Γ. One soft mode can dominate that part in a cell.", "known_error": "These weren't themselves checked against measurements. In 356 oxide cells both constants were a median 2% above those of a method in VASP, whose static constant erred by about 25% against measured oxides. That one was 1.6 to 1.8 times too high for five of nine films with much La or Zr, and only 0.4 to 0.6 of the four highest measured constants, those of Nb₂O₅, SrTa₂O₆, LaLuO₃ and a bismuth borate.", "electronic_dielectric_constant": 2.98, "static_dielectric_constant": 10.9, "mean_born_charges_e": {"La": 3.95, "Mg": 2.11, "O": -1.89, "Si": 3.11}}, "run_times": ["r²SCAN+rVV10 relaxation, perturbation theory with a field and Allen–Feldman sums in our DFT code (103 atoms): 552 s on 16 vCPUs (AMD EPYC)."]}